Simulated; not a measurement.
{"subject": "Segregation of Sn in place of W to the (112)[1-10] symmetric tilt boundary of WSi2 (C11b)", "series": ["Guests in place of W at the (112)[1-10] symmetric tilt boundary of WSi2 (C11b), in which the guest changes", "Sn in place of W at the grain boundaries of WSi2 (C11b), in which the boundary changes"], "method": "Plane-wave PAW r²SCAN, at a cutoff of 330 eV, with no spin–orbit coupling, zero-point energy or entropy. The periodic cell has 168 sites and one guest for every 0.82 nm² of the boundary, 9.1 Å from its images. Its size is fixed, and its second boundary, whose atoms are held, is 14.1 Å away. The learned potential PET-MAD proposed forms at the boundary from 24 starts. r²SCAN relaxed 2 of those forms, mostly the likeliest to be lowest. The perfect crystal, in a cell of 81 sites, was searched likewise. Throughout, the perfect crystal included, the guest replaces one W atom. It may prefer another sort of site, which isn't compared here. A guest beside a vacancy wasn't tried, and a large one may lie lower there. Relaxations ran to 0.015 eV/Å, looser than the program's default, on 5 k-points with a Gaussian smearing of 0.25 eV. Each energy is a single point on 24 k-points, at a smearing of 0.15 eV, with a search for lower electronic states, extrapolated to no smearing. In those the program solves a few k-points and interpolates to the rest, which isn't its default, and the search's trials take a coarser mesh. The other cells' meshes are about as dense. The other methods are such single points on r²SCAN's lowest structures, scaled to their own volume of WSi2: PBEsol (330 eV, lengths × 0.9988) and RPBE (330 eV, lengths × 1.011). Neighbours are an element's atoms up to 1.25 times as far as its nearest. A Bader charge is left out where the program warned that the basins are ill-defined. A segregation energy is a form's energy less that of the guest's lowest form in the perfect crystal, so a negative one means that the boundary binds it. The perfect crystal's lowest form was also relaxed in r²SCAN in a cell of 432 sites. That changes its lowest energy by -0.55 eV in r²SCAN, -0.41 eV in PBEsol and -0.39 eV in RPBE, and the segregation energies count from there. Whether the guest would dissolve or precipitate isn't tested.", "known_errors": "In our tests on 6 cases in conducting compounds, twice the area moved the lowest segregation energy by 0.03 eV on average (3% of the mean size, and at most 0.05 eV), and the change in the work of separation by 0.02 eV on average (2% of the mean size, and at most 0.03 eV). Harder searches on other potentials found a form over 0.05 eV lower, in the bulk or at the boundary, in 1 of 20 random cases, and on the faces in 1 of 20. The wider cells were of NiAl, RuAl and TiN, the searches were in those, ZrN and TaN, and neither had a silicide or an antisite. In MoSi2 and WSi2 a defect's energy can converge slowly with the cell's size. So a weak binding's sign may differ at a lower coverage. ", "lab_check": "Too few measurements could be compared to pass or fail our segregation energies in conducting compounds. Against the only one, a loosely measured free energy in NiAl, r²SCAN bound the guest too strongly, by 438% of the measured size.", "clean_boundary": {"method": "r²SCAN", "crystal": "C11b", "disorientation_deg": 60.27, "energy_J_m2": 1.663, "excess_volume_A": 0.39, "work_of_separation_J_m2": 3.43, "roomiest_hole_radius_A": 2.3, "roomiest_hole_radius_in_the_bulk_A": 1.74, "repeat_in_coincidence_cells": 1, "found_by": "A search of 8,055 trials on interatomic potentials, ranked by the learned PET-MAD, varied the grains' slide, the boundary's number of atoms and its repeat, at the crystal's composition. r²SCAN relaxed the lowest candidates, and this is the lowest of those that ended soundly, or the simplest that ties with it. Another form lies within 3% of its energy."}, "in_the_perfect_crystal": [{"form": "in place of W", "r²SCAN": {"site_without_the_guest": {"neighbours": "10 Si at a mean 2.61 Å and 4 W at a mean 3.21 Å", "Voronoi_volume_A3": 13.4}, "guest_to_neighbours_A": {"Si": [2.7, 2.71, 2.76, 2.76, 2.76, 2.76, 2.76, 2.76, 2.76, 2.76], "W": [3.23, 3.24, 3.24, 3.24]}, "guest_Voronoi_volume_A3": 15.4, "largest_move_of_the_host_A": 0.16, "guest_Bader_charge_e": 0.52}}], "at_the_boundary": [{"form": "in place of W, on the plane (the roomiest site)", "such_places_per_nm2": 4.88, "r²SCAN": {"site_without_the_guest": {"neighbours": "10 Si at a mean 2.69 Å and 4 W at a mean 3.38 Å", "Voronoi_volume_A3": 15.7}, "guest_to_neighbours_A": {"Si": [2.67, 2.67, 2.84, 2.85, 2.85, 2.85, 2.86, 2.86, 2.91, 2.91], "W": [3.39, 3.4, 3.42, 3.43]}, "guest_Voronoi_volume_A3": 17.9, "largest_move_of_the_host_A": 0.2, "segregation_energy_eV": -2.56}}, {"form": "off its site, 0.7 Å from the plane, with one W site (the tightest) left empty 1.5 Å away", "such_places_per_nm2": 9.75, "r²SCAN": {"site_without_the_guest": {"neighbours": "9 Si at a mean 2.59 Å and 4 W at a mean 3.27 Å", "Voronoi_volume_A3": 14.6}, "guest_off_that_site_A": 1.51, "guest_to_neighbours_A": {"Si": [2.5, 2.52, 2.72, 2.72, 2.91, 2.98], "W": [2.77, 2.77, 2.86]}, "guest_Voronoi_volume_A3": 16.9, "largest_move_of_the_host_A": 0.24, "segregation_energy_eV": -1.23}}], "lowest_form": {"segregation_energy_eV": {"r²SCAN": -2.56, "PBEsol": -2.47, "RPBE": -2.44}, "agreement": "The methods agree on the sign. In r²SCAN, PBEsol and RPBE the boundary binds the guest. They span 0.12 eV, or 5% of the largest."}, "cohesion": {"method": "The cell is parted at the weakest cut that was found for the clean boundary (others may be as weak) by 13 Å of vacuum, with a dipole correction, and relaxed. The change in the work of separation is the guest's energy on the faces less that in its lowest form at the boundary (Rice and Wang's measure), so a positive one strengthens it and a negative one embrittles it. This is ideal brittle parting, with no plasticity, and it matters only as far as the guest gathers there. r²SCAN relaxed 3 of the potential's forms on the faces.", "lab_check": "Too few measurements could be compared to pass or fail our changes to cohesion in conducting compounds. r²SCAN had the right sign for 0 of 2 guests that mechanical tests find to strengthen NiAl's boundaries, or for 2 of 2 with the guest left where the cut finds it. No other compound was checked.", "with_the_guest_in_its_lowest_form_on_or_just_under_either_face": {"form": "in place of W, 0.5 Å beneath the outermost plane of a face that ends in Si, though open to the vacuum", "r²SCAN": {"site_without_the_guest": {"neighbours": "7 Si at a mean 2.55 Å and 2 W at a mean 3.15 Å"}, "guest_off_that_site_A": 0.36, "guest_to_neighbours_A": {"Si": [2.79, 2.81, 2.81, 2.83, 2.86, 2.93], "W": [3.34, 3.37]}, "largest_move_of_the_host_A": 2.44, "guest_Bader_charge_e": 0.32, "change_in_work_function_eV": -0.09, "segregation_energy_eV": -5.85}, "change_in_work_of_separation_eV_per_guest": {"r²SCAN": -3.29, "PBEsol": -3.42, "RPBE": -3.11}, "at_this_coverage": {"r²SCAN": {"J_m2": -0.64, "percent_of_the_clean_work": -18.7}}, "agreement": "The methods agree on the sign. In r²SCAN, PBEsol and RPBE it lowers the work of separation of the boundary. They span 0.31 eV, or 9% of the largest."}, "with_the_guest_left_where_that_cut_finds_it": {"form": "in place of W, 0.5 Å beneath the outermost plane of a face that ends in Si, though open to the vacuum", "r²SCAN": {"site_without_the_guest": {"neighbours": "7 Si at a mean 2.55 Å and 2 W at a mean 3.15 Å"}, "guest_off_that_site_A": 0.4, "guest_to_neighbours_A": {"Si": [2.8, 2.83, 2.83, 2.85, 2.93], "W": [3.33, 3.33]}, "largest_move_of_the_host_A": 1.69, "guest_Bader_charge_e": 0.33, "change_in_work_function_eV": -0.15, "segregation_energy_eV": -5.71}, "change_in_work_of_separation_eV_per_guest": {"r²SCAN": -3.15, "PBEsol": -3.18, "RPBE": -2.89}, "at_this_coverage": {"r²SCAN": {"J_m2": -0.62, "percent_of_the_clean_work": -17.9}}, "agreement": "The methods agree on the sign. In r²SCAN, PBEsol and RPBE it lowers the work of this parting, which isn't the easiest. They span 0.29 eV, or 9% of the largest."}}, "structure": {"about": "The lowest form at the boundary, relaxed in r²SCAN, in Å, from the guest outwards. The boundary is normal to z.", "cell": [[9.084, 0.0, 0.0], [4.542, 9.029, 0.0], [0.0, 0.0, 28.266]], "atoms": "Sn 0.00 0.00 0.00; Si -0.02 -2.20 -1.52; Si -0.02 -2.19 1.53; Si 2.36 1.14 -1.11; Si -0.02 2.44 -1.46; Si 2.36 1.14 1.12; Si -0.02 2.44 1.47; Si -2.39 1.13 -1.11; Si -2.38 1.13 1.12; Si -0.02 0.05 -2.91; Si -0.02 0.05 2.91; W 2.27 -1.08 -2.28; W 2.27 -1.08 2.28; W -2.31 -1.09 -2.28; W -2.31 -1.08 2.29; Si 2.26 -3.38 -1.12; Si 2.26 -3.37 1.12; Si -2.30 -3.38 -1.12; Si -2.30 -3.38 1.13; Si 2.26 1.17 -3.58; Si 2.26 1.18 3.59; W -0.02 -4.40 0.00; Si -2.30 1.17 -3.58; Si -2.30 1.18 3.59; W 4.53 0.07 0.00; W 2.26 3.44 -2.25; W 2.26 3.44 2.25; W -2.30 3.44 -2.25; W -0.02 -2.22 -4.15; W -2.29 3.44 2.25; W -0.02 -2.22 4.15; W -0.02 2.31 -4.16; W -0.02 2.31 4.16; Si -4.56 -2.13 -1.35; Si -4.56 -2.12 1.35; Si -0.02 -4.47 -2.80; Si -0.02 -4.47 2.81; Si 4.53 2.40 -1.35; Si 4.53 2.40 1.36; Si 4.52 0.07 -2.80; Si 4.52 0.07 2.80; Si 2.26 -3.35 -3.58; Si 2.26 -3.35 3.58; Si -2.30 -3.35 -3.58; Si 2.25 -1.09 -4.80; Si -2.30 -3.35 3.58; Si 2.25 -1.08 4.81; Si -2.29 -1.09 -4.80; Si -2.29 -1.08 4.81; Si -0.02 0.06 -5.47; Si -0.02 0.06 5.48; Si 2.25 3.43 -4.79; Si 2.25 3.43 4.80; Si -2.29 3.43 -4.79; Si -2.29 3.43 4.80; W -4.56 -4.42 0.00; W -4.56 -2.21 -4.13; W -4.56 -2.21 4.14; W 4.52 2.32 -4.14; W 4.52 2.32 4.14; W 2.25 1.17 -6.14; W 2.25 1.17 6.14; W -2.29 1.17 -6.14; W -2.29 1.17 6.14; Si -4.56 -4.44 -2.78; Si -4.56 -4.44 2.78; Si -0.02 -4.46 -5.46; Si -0.02 -4.46 5.46; Si 4.52 0.06 -5.45; Si 4.52 0.06 5.46; Si -0.02 -2.23 -6.76; Si -0.02 -2.23 6.76; Si -0.02 2.30 -6.76; Si -0.02 2.30 6.76; W 2.25 -3.34 -6.13; W 2.25 -3.34 6.14; W -2.29 -3.34 -6.13; W -2.29 -3.34 6.14; Si 2.25 -1.09 -7.44; Si 2.25 -1.09 7.45; Si -2.29 -1.09 -7.44; Si -2.29 -1.09 7.45; W -0.02 0.04 -8.05; W -0.02 0.04 8.06; Si -4.56 -4.46 -5.45; Si -4.56 -4.46 5.46; Si -4.56 -2.22 -6.74; Si 4.52 2.29 -6.75; Si -4.56 -2.22 6.75; Si 4.52 2.29 6.75; Si 2.25 3.43 -7.44; Si 2.25 3.43 7.44; Si -2.29 3.43 -7.44; Si -2.29 3.43 7.44; Si 2.25 1.15 -8.73; Si 2.25 1.15 8.74; Si -2.29 1.15 -8.73; Si -2.29 1.15 8.74; W -0.02 -4.48 -8.05; W -0.02 -4.48 8.06; W 4.52 0.04 -8.05; W 4.52 0.04 8.05; Si 2.25 -3.36 -8.73; Si 2.25 -3.36 8.73; Si -2.29 -3.36 -8.73; Si -2.29 -3.36 8.73; Si -0.02 -2.23 -9.39; Si -0.02 -2.23 9.40; Si -0.02 2.29 -9.39; Si -0.02 2.29 9.40; W -4.56 -4.48 -8.05; W -4.56 -4.48 8.06; W 2.25 -1.10 -10.05; W 2.25 -1.10 10.06; W -2.29 -1.10 -10.05; W -2.29 -1.10 10.06; Si -0.02 0.03 -10.59; Si -0.02 0.03 10.59; Si 4.52 2.29 -9.39; Si -4.56 -2.22 -9.39; Si 4.52 2.29 9.40; Si -4.56 -2.22 9.40; W 2.25 3.41 -10.05; W 2.25 3.41 10.06; W -2.29 3.41 -10.05; W -2.29 3.41 10.06; Si -0.02 -4.48 -10.59; Si -0.02 -4.48 10.59; Si 4.52 0.03 -10.59; Si 4.52 0.03 10.59; Si 2.25 1.14 -11.38; Si 2.25 1.14 11.39; Si -2.29 1.14 -11.38; Si -2.29 1.14 11.39; Si 2.25 -3.37 -11.38; Si 2.25 -3.37 11.39; Si -2.29 -3.37 -11.38; Si -2.29 -3.37 11.39; W -0.02 -2.23 -11.93; W -0.02 -2.23 11.94; W -0.02 2.28 -11.93; W -0.02 2.28 11.94; Si -4.56 -4.48 -10.59; Si -4.56 -4.48 10.59; W 4.52 2.28 -11.93; W -4.56 -2.23 -11.93; W 4.52 2.28 11.93; W -4.56 -2.23 11.93; Si -0.02 0.08 -13.01; Si -0.02 0.08 13.02; Si 2.25 -1.19 -12.79; Si 2.25 -1.19 12.79; Si -2.29 -1.19 -12.79; Si -2.29 -1.19 12.79; Si 2.25 3.32 -12.79; Si 2.25 3.32 12.79; Si -2.29 3.32 -12.79; Si -2.29 3.32 12.79; Si -0.02 -4.43 -13.01; Si -0.02 -4.43 13.02; Si 4.52 0.08 -13.01; Si 4.52 0.08 13.02; W 2.25 1.10 -14.13; W -2.29 1.10 -14.13; Si -4.56 -4.43 -13.01; Si -4.56 -4.43 13.02; W 2.25 -3.41 -14.13; W -2.29 -3.41 -14.13"}, "run_times": ["relaxations with the learned potential PET-MAD, which propose the guest's sites, 3 runs (81 to 168 atoms): 80 to 217 s each on 16 vCPUs (AMD EPYC).", "r²SCAN relaxation, 14 runs (81 to 168 atoms): 34 to 877 s each on 8 vCPUs (AMD EPYC, AMD EPYC 9755).", "r²SCAN single point, with a search for lower electronic states, in the DFT code, 4 runs (81 atoms): 194 to 256 s each on 8 vCPUs (AMD EPYC).", "PBEsol stresses of the perfect crystal, for its lattice, in the DFT code (3 atoms): 22 s on 16 vCPUs (AMD EPYC).", "PBEsol single point, with a search for lower electronic states, in the DFT code, 4 runs (81 atoms): 82 to 127 s each on 8 vCPUs (AMD EPYC, Intel Xeon).", "RPBE stresses of the perfect crystal, for its lattice, in the DFT code (3 atoms): 25 s on 16 vCPUs (AMD EPYC).", "RPBE single point, with a search for lower electronic states, in the DFT code, 4 runs (81 atoms): 85 to 165 s each on 8 vCPUs (AMD EPYC).", "r²SCAN single point, with a search for lower electronic states, in the DFT code, 4 runs (168 to 432 atoms): 44 to 58 s each on one H100.", "r²SCAN single point, with a search for lower electronic states, in the DFT code, 4 runs (168 atoms): 453 to 1,135 s each on 16 vCPUs (AMD EPYC, Intel Xeon 6975P-C).", "PBEsol single point, with a search for lower electronic states, in the DFT code, 5 runs (168 to 432 atoms): 24 to 30 s each on one H100.", "PBEsol single point, with a search for lower electronic states, in the DFT code, 2 runs (168 atoms): 26 to 46 s each on one H200.", "RPBE single point, with a search for lower electronic states, in the DFT code, 6 runs (168 to 432 atoms): 27 to 32 s each on one H100.", "RPBE single point, with a search for lower electronic states, in the DFT code (168 atoms): 21 s on one H200.", "r²SCAN relaxation (432 atoms): 14 s on one H100."]}